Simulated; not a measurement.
{"formula": "C12H14MnN4O14", "space_group": "P-1", "property": "magnetic ground state among collinear orders", "method": {"name": "r²SCAN+U+rVV10 (U = 1.7 eV on Mn)", "program": "dft", "known_error": "On oxides and halides with a U in our tests, it told rightly whether a magnet has a net moment or is an antiferromagnet in 158 of 184, missed measured ordered moments by 0.3 μB on average, and gave an order to 10 of 11 that really have none. Its competing phases and elements may have used any of our builds. Put on one zero, their energies agreed within 0.13 meV per atom in nine of ten, but about one magnetic run in fifty ended in another state."}, "notes": ["The moments are spins alone, and a site's is that within a sphere whose radius is about 0.4 of its atom's shortest bond.", "In our tests on oxides, the gap in r²SCAN with a U missed measured ones by 0.5 eV on average, and was about as often too wide as too narrow."], "caution": "Some of these results are doubtful; see the notes after them.", "structure": {"cell": {"a": 7.305, "b": 7.746, "c": 8.346, "alpha": 63.85, "beta": 80.07, "gamma": 88.87}, "sites": [["Mn", "1a", 0, 0, 0], ["C", "2i", 0.1123, 0.3106, 0.099], ["C", "2i", 0.2795, 0.3616, 0.9478], ["C", "2i", 0.3596, 0.5474, 0.8618], ["C", "2i", 0.4147, 0.5406, 0.3322], ["C", "2i", 0.5055, 0.2753, 0.7576], ["C", "2i", 0.4887, 0.4047, 0.2776], ["O", "2i", -0.0023, 0.266, 0.7514], ["O", "2i", 0.0046, 0.8234, 0.8668], ["O", "2i", 0.101, 0.4135, 0.1811], ["O", "2i", 0.1525, 0.7685, 0.5054], ["O", "2i", 0.29, 0.0497, 0.9742], ["O", "2i", 0.2903, 0.1599, 0.5052], ["O", "2i", 0.4382, 0.1132, 0.2803], ["N", "2i", 0.3553, 0.2273, 0.8943], ["N", "2i", 0.4007, 0.2129, 0.3614], ["H", "2i", 0.0563, 0.7503, 0.3428], ["H", "2i", 0.0596, 0.6287, 0.2299], ["H", "2i", 0.0651, 0.7077, 0.6218], ["H", "2i", 0.186, 0.8951, 0.4919], ["H", "2i", 0.3, 0.6534, 0.9035], ["H", "2i", 0.2955, 0.5054, 0.4404], ["H", "2i", 0.4457, 0.8424, 0.2706]], "relaxed_in": "r²SCAN+U+rVV10 (U = 1.7 eV on Mn)", "starting_structure": "a measured one from the Crystallography Open Database"}, "values": {"magnetic_order": "ferromagnetic", "kind_of_order_is_decided_in_this_method": false, "net_moment_μB_per_formula_unit": 5.0, "magnetisation_T": 0.14, "site_moments_μB": {"Mn": 4.14}, "list_of_orders": [{"order": "spins opposed in all of the Mn–Mn pairs at 7.30 Å, all at 7.75 Å and none at 8.35 Å", "energy_meV_per_magnetic_atom": -0.3}, {"order": "spins opposed in all of the Mn–Mn pairs at 7.30 Å, none at 7.75 Å and all at 8.35 Å", "energy_meV_per_magnetic_atom": -0.2}, {"order": "spins opposed in all of the Mn–Mn pairs at 7.30 Å, all at 7.75 Å and all at 8.35 Å", "energy_meV_per_magnetic_atom": -0.2}, {"order": "spins opposed in all of the Mn–Mn pairs at 7.30 Å, none at 7.75 Å and none at 8.35 Å", "energy_meV_per_magnetic_atom": -0.2}, {"order": "parallel spins", "energy_meV_per_magnetic_atom": 0}]}, "ground_state": {"method": "r²SCAN+U+rVV10", "program": "dft", "energy_above_hull_meV_per_atom": 381}, "notes_on_the_results": {"notes": ["By their coarse meshes of k-points, the list's energies can be several meV off.", "Its volume ends 7% smaller than in the measured structure from which it began. The calculation leaves out thermal and zero-point expansion.", "The magnetic order is undecided, since the lowest states are too close to rank with confidence. One of them has opposed spins and no net moment, and the values are for another. The spins lie 7.3 Å or more apart and hardly couple, so they would be paramagnetic at all but the lowest temperatures.", "No state is clearly lower than this one, of those found from eight collinear starts. The list's distances and energies, per Mn, are from rougher runs with fewer k-points, on the structure relaxed from parallel spins. With the full k-points, and relaxed only where that promised a gain, the best other state lies 0.3 meV per Mn lower. That is so slight that parallel spins are shown by convention. The list leaves out further states, from −0.1 up."]}}